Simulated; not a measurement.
{"formula": "Sr4AsI5", "space_group": "C2/m", "property": "band gap", "method": {"name": "HSE06, without phonons or spin–orbit coupling, but for the values that name the coupling", "program": "dft", "known_error": "In our tests on 150 semiconductors to which it gave 1 to 4 eV, HSE06 missed the measured gap by 0.3 eV on average, and was up to about 1 eV too narrow in ionic ones."}, "notes": ["The change that spin–orbit coupling makes to the gap is from HSE06 made self-consistent with it.", "Coordinates of k are in the reciprocal axes of the conventional cell."], "structure": {"cell": {"a": 20.188, "b": 4.631, "c": 9.093, "beta": 104.93}, "sites": [["Sr", "4i", 0.1575, 0, 0.0935], ["Sr", "4i", 0.4973, 0, 0.7695], ["As", "2a", 0, 0, 0], ["I", "2c", 0, 0, 0.5], ["I", "4i", 0.3308, 0, 0.1638], ["I", "4i", 0.329, 0, 0.6499]], "relaxed_in": "r²SCAN+rVV10", "starting_structure": "a calculated one from the Alexandria database"}, "values": {"band_gap_eV": 2.61, "gap_type": "indirect, but nearly direct", "valence_top_at": "Γ", "conduction_bottom_at": "zone-boundary point k = (1, 0, 0)", "least_direct_gap_eV": 2.63, "least_direct_gap_at": "zone-boundary point k = (1, 0, 0)", "band_gap_with_spin_orbit_eV": 2.56, "least_direct_gap_with_spin_orbit_eV": 2.59}, "ground_state": {"method": "r²SCAN+rVV10", "program": "dft", "energy_above_hull_meV_per_atom": 11, "band_gap_eV": 2.19, "band_gap_with_spin_orbit_eV": 2.15, "magnetic_order": "none"}, "run_times": {"this_property": ["HSE06 single point with band energies, 2 runs (10 atoms): 12 s (10 k-points, bands at 1 k-point) and 41 s (30 k-points, bands at 6 k-points) on 16 vCPUs (Intel Xeon).", "HSE06+SOC single point with band energies (10 atoms, 10 k-points, bands at 1 k-point): 40 s on 32 vCPUs (Intel Xeon).", "Together these used 35 vCPU-minutes."]}}